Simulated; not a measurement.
{"property": "capture of carriers at a defect's level", "host": "Hf₀.₅Zr₀.₅O₂ in hafnia's polar orthorhombic form, with Hf and Zr in alternate (001) planes", "formula": "HfZrO4", "space_group": "Pc", "defect": "a vacancy of O", "symbol": "v_O", "level": "(+1/0)", "lies_on": "site 4 of O's 4 kinds (2 Hf and 2 Zr at a mean 2.19 Å in the crystal)", "series": ["Capture at the levels of v_O in Hf₀.₅Zr₀.₅O₂ in hafnia's polar orthorhombic form, with Hf and Zr in alternate (001) planes", "Capture at the (+1/0) level of v_O in Hf₀.₅Zr₀.₅O₂ in hafnia's polar orthorhombic form, with Hf and Zr in alternate (001) planes, alone and with a neighbouring defect", "Capture at the (+1/0) level of defects on a site of O in Hf₀.₅Zr₀.₅O₂ in hafnia's polar orthorhombic form, with Hf and Zr in alternate (001) planes", "Capture at the (+1/0) level of a vacancy on an anion's site, in several hosts"], "method": "Every value is calculated by DFT, and not measured, in our plane-wave PAW DFT code. Each is under its method's name: the screened hybrid HSE06; DD-r²SCAN, which is r²SCAN with a share of 1/ε∞ = 0.205 of unscreened exact exchange; the middle-range hybrid HISS; or plain r²SCAN, whose gap is too narrow. The cell has 144 sites, on r²SCAN's lattice, with one mean-value k-point and smooth cutoffs centred on 510 eV (HSE06 and HISS) and 540 eV (DD-r²SCAN and r²SCAN). Each charge's start came from a search of many sites, shapes and spins in r²SCAN and HSE06, on an earlier build. HSE06 relaxed those starts. To find two states that a downhill path joins, one charge's structure is then given the other charge and relaxed. Each method relaxed both states at those spins, and followed each along the line through the minima, with closed shells kept unpolarised. Lower electronic states were searched for at both minima's structures, and not at the other points. The points take a looser SCF tolerance than the default, which moved a test's energy by under 0.2 meV. Where the carrier leaves its orbital on the defect, the difference of the two curves is extended as a straight line. Levels have Kumagai and Oba's correction (Phys. Rev. B 89, 195205), and count from that method's own band edges. The ions beyond the cell are added, as a second vibration that a point charge displaces, to the relaxation energies, Huang–Rhys factors, light, barriers and cross-sections. Cross-sections follow Alkauskas, Yan and Van de Walle (Phys. Rev. B 90, 075202), on each method's anharmonic curves. All take HSE06's electron–phonon coupling with the bands within 26 meV of the edge, uncorrected for the cell's charge, and a point charge's Sommerfeld factor at HSE06's harmonic mean mass. That analysis is by our own code. There is no spin–orbit coupling, dispersion term, vibrational entropy or narrowing of the gap by vibrations.", "lab_check": {"result": "This kind missed most of the marks that were set before it was compared with measurements. Only its levels passed. The figures are HSE06's, mostly for Si, Ge and GaN, and no gate oxide or silicon nitride was checked.", "levels": "Passed in HSE06 and DD-r²SCAN, and missed in the other two. 55 of 57 were found, and missed by 0.13 eV on average (10% of the gap), and by up to 0.67. DD-r²SCAN's missed by 0.13, HISS's by 0.18 and r²SCAN's by 0.28. Differences within a host missed by 0.14 eV, which is 90% of their mean size, though those over 0.2 eV had the right sign in 93% of pairs. The only three in oxides (Ga₂O₃ and ZnO) were all about 0.4 eV too shallow (34 to 71% of their depth). HSE06's gaps of GaN and AlN are 8% too narrow, and the other hybrids' 5 to 16% too wide. Oxides' gaps may be further off.", "relaxation_energies": "Missed. 20 were too large by 0.17 eV on average (53% of the measured mean), as an offset and not a factor, and the other hybrids' were larger still. In GaN about 0.07 eV of that comes from how the measured ones are defined. Changes within a host were good to 28%, and those over 0.1 eV had the right sign in 96% of pairs. Ten phonon energies were 37% too low, largely as they leave out the ions beyond the cell.", "light": "Missed. All 16 energies were too low, by 0.45 eV on average (17%; DD-r²SCAN's missed by 12% and HISS's by 11%) and by up to 1.3 in ZnO, though changes over 0.2 eV within a host all had the right sign. Ten widths in GaN were within 11% on average, but their order was unreliable.", "cross_sections": "Missed badly. 30 of 44 got a value. The 16 that release under three times their relaxation energy were off by a median factor of 10, and by up to 10⁵. The other 14 were off by a median factor of about 6,000, and by up to 10¹⁰ or more, nearly all too low, as were all 7 at attractive centres.", "barriers": "Missed. The cross-sections' own had a value for only 11, which missed by 0.02 eV on average, or as much as their size. Of the 16 classical barriers on the curves, 8 were under 0.1 eV, and the rest were 0.12 to 2.3 eV. So a high barrier or a small cross-section here doesn't show that the real capture is slow."}, "known_error": "A random sample, of 69 levels of 25 defects, was repeated in HSE06 in a cell about twice as large, at one k-point. In gaps over 2 eV the levels moved by 0.3% of the gap on average, the relaxation energies by 1.5% of their mean and the barriers by 5% of theirs. In narrower gaps those were 1.3%, 7% and 27%, the last mostly in a few cases. Cross-sections typically moved under twofold, but at worst by over 10⁵ (in Ge). By the later, fuller set of those repeats, about one in nine distances between the minima, and one in seven Huang–Rhys factors, moved by 10% or more. Searching 26 crossings in all coordinates changed their barriers by about 20% of their mean, and lowered 5 by over 0.1 eV. In a small cell, VASP's HSE06 repeated 172 sums of the two relaxation energies to 0.3% of their mean in the wider gaps, and to 0.5% in the narrower. In one more it ended in another electronic state, and was 55% higher. A barrier that rests on an extended curve is rough. Searching 61 defects again, with three times the random moves, found a lower state at 7 of their 183 stable charges (4%).", "definitions": "Q is the mass-weighted distance along the straight line from the higher charge's minimum (x = 0) to the lower's (x = 1). A charge's relaxation energy is its energy at the other's structure above its own minimum. Its phonon energy is from the cell's curvature along Q about that minimum, and its Huang–Rhys factor counts the phonons in its relaxation. A barrier on the curves is the least classical energy at which the two states meet, with the carrier at its band's edge. Tunnelling or a crossing off the line can make a real activation energy far lower, and a repulsive centre's field adds to it. Marcus's is (released − λ)²/4λ, for the mean relaxation energy λ, where the two are within twofold. A capture is inverted if it releases more than the final charge's relaxation energy. Light's energies are vertical ones, between the level and that band's edge. They're given where they lie in the gap and both charges keep the carrier on the defect, and don't show that it glows. A width is at half height, for a Gaussian. It takes one vibration along the line for all those in the cell, and so is narrower than they would give wherever soft and stiff ones both take part. A cross-section is for direct capture by many phonons alone, into one final structure, and is the coefficient over √(3kT/m), with the density-of-states mass. It leaves out capture through excited or hydrogen-like states, other vibrations, Auger capture and light, so a real one can be far larger. The carrier is taken to be in its band, though many oxides trap holes by themselves. A host's atom between the sites, with an empty site beside it, has sometimes just swung aside by about 1 Å, with its bonds whole. A small v is a vacancy.", "notes_with_values_in_HSE06_unless_they_name_another_method": ["In this host HSE06 traps a hole with no defect, about 0.35 eV from its band's edge. So a defect binds one only by as much as its level is deeper than that.", "Some of these results are doubtful; see the notes after them."], "band_gap_eV": {"HSE06": 5.62, "DD-r²SCAN": 6.33, "HISS": 6.49, "r²SCAN": 4.47}, "level_above_valence_band_eV": {"HSE06": 3.83, "DD-r²SCAN": 4.26, "HISS": 4.49, "r²SCAN": 3.07}, "distance_between_the_minima_u½Å": {"HSE06": 2.8, "DD-r²SCAN": 2.79, "HISS": 2.8, "r²SCAN": 2.72}, "longest_move_of_an_atom_Å": {"HSE06": 0.11, "DD-r²SCAN": 0.11, "HISS": 0.11, "r²SCAN": 0.11}, "part_of_each_relaxation_energy_from_ions_beyond_the_cell_eV": 0.29, "states": [{"charge": 1, "net_spin_μB": 1, "structure_in_HSE06": "A 4-fold site of O is empty.", "relaxation_energy_eV": {"HSE06": 0.98, "DD-r²SCAN": 1.0, "HISS": 1.05, "r²SCAN": 0.91}, "phonon_energy_meV": {"HSE06": 27, "DD-r²SCAN": 27, "HISS": 28, "r²SCAN": 26}, "Huang_Rhys_factor": {"HSE06": 29.0, "DD-r²SCAN": 30.0, "HISS": 31.0, "r²SCAN": 27.0}}, {"charge": 0, "net_spin_μB": 0, "structure_in_HSE06": "A 4-fold site of O is empty.", "relaxation_energy_eV": {"HSE06": 0.95, "DD-r²SCAN": 0.97, "HISS": 1.03, "r²SCAN": 0.87}, "phonon_energy_meV": {"HSE06": 28, "DD-r²SCAN": 28, "HISS": 29, "r²SCAN": 27}, "Huang_Rhys_factor": {"HSE06": 28.0, "DD-r²SCAN": 28.0, "HISS": 29.0, "r²SCAN": 25.0}}], "electron_capture": {"reaction": "v_O(+1) + e⁻ → v_O(0)", "centre": "attractive", "energy_released_eV": {"HSE06": 1.79, "DD-r²SCAN": 2.07, "HISS": 2.0, "r²SCAN": 1.4}, "barrier_on_the_curves_eV": {"r²SCAN": 0.09}, "Marcus's_barrier_eV": {"HSE06": 0.17, "DD-r²SCAN": 0.3, "HISS": 0.22, "r²SCAN": 0.07}, "emitted_light_eV": {"HSE06": 0.84, "DD-r²SCAN": 1.1, "HISS": 0.97, "r²SCAN": 0.53}, "its_width_at_0_K_eV": {"HSE06": 0.47, "DD-r²SCAN": 0.48, "HISS": 0.49}, "absorbed_light_that_frees_the_carrier_eV": {"HSE06": 2.77, "DD-r²SCAN": 3.08, "HISS": 3.05, "r²SCAN": 2.31}, "doubts_on_the_cross_section": "An attractive centre often captures much faster through its hydrogen-like states.", "direct_multiphonon_cross_section_at_300_K_cm²": {"HSE06": 2.9e-16, "DD-r²SCAN": 1.2e-17, "HISS": 8.1e-17, "r²SCAN": 4.1e-15}, "its_range_among_the_hybrids_in_decades": 1.4, "in_HSE06": {"coupling_eV_per_u½Å": 0.013, "coupling_taken_at": "v_O(0)", "Sommerfeld_factor_at_300_K": 9.2, "coefficient_at_300_K_cm³_per_s": 2.5e-09, "cross_section_cm²": {"150 K": 2e-16, "450 K": 5.1e-16}, "its_activation_energy_near_300_K_eV": 0.03}}, "hole_capture": {"reaction": "v_O(0) + h⁺ → v_O(+1)", "centre": "neutral", "energy_released_eV": {"HSE06": 3.83, "DD-r²SCAN": 4.26, "HISS": 4.49, "r²SCAN": 3.07}, "barrier_on_the_curves_eV": {"DD-r²SCAN": "over 2.5", "HISS": "over 2.5"}, "Marcus's_barrier_eV": {"HSE06": 2.12, "DD-r²SCAN": "over 2.5", "HISS": "over 2.5", "r²SCAN": 1.33}, "emitted_light_eV": {"HSE06": 2.85, "DD-r²SCAN": 3.25, "HISS": 3.44, "r²SCAN": 2.16}, "its_width_at_0_K_eV": {"HSE06": 0.49, "DD-r²SCAN": 0.49, "HISS": 0.5, "r²SCAN": 0.47}, "absorbed_light_that_frees_the_carrier_eV": {"HSE06": 4.78, "DD-r²SCAN": 5.23, "HISS": 5.52, "r²SCAN": 3.94}, "doubts_on_the_cross_section": "In HSE06 the capture releases over three times its relaxation energy, where one vibration gives far too little, and other routes usually take over.", "direct_multiphonon_cross_section_at_300_K_cm²": {"HSE06": "under 1e-24", "DD-r²SCAN": "under 1e-24", "HISS": "under 1e-24", "r²SCAN": "under 1e-24"}, "in_HSE06": {"coupling_eV_per_u½Å": 0.012, "coupling_taken_at": "v_O(+1)", "Sommerfeld_factor_at_300_K": 1.0}}, "agreement_between_methods": {"the_level_lies": {"in the gap's upper half": "HSE06, DD-r²SCAN, HISS and r²SCAN"}, "the_lower_barrier_on_the_curves_is": {"the electron's": "HSE06, DD-r²SCAN, HISS and r²SCAN"}, "the_electron's_capture_is": {"inverted": "HSE06, DD-r²SCAN, HISS and r²SCAN"}, "the_hole's_capture_is": {"inverted": "HSE06, DD-r²SCAN, HISS and r²SCAN"}, "range_of_λ_among_the_hybrids_as_percent_of_its_mean": 7}, "atoms_in_HSE06": {"orbital_that_takes_the_carrier": "By Löwdin's projections at x = 0.5 and one k-point, which can make like atoms differ, it has 30% on Zr1 (mostly d), 19% on Hf1 (mostly d), 15% on Hf2 (mostly d) and 14% on Zr2 (mostly d), and 2% on the half of the atoms that is furthest from the defect.", "bonds_and_near_distances_that_change_most_Å_from_+1_to_0": ["Zr1–Hf1 3.603 → 3.430", "Hf2–Hf1 3.676 → 3.504", "Zr1–Zr2 3.747 → 3.577", "Zr3–O4 2.431 → 2.344", "O8–Hf1 2.064 → 2.150", "Zr1–O7 2.129 → 2.207", "Zr2–O10 2.066 → 2.143", "Hf2–O9 1.995 → 2.051", "O2–Hf3 2.336 → 2.290"], "shortest_distances_between_a_vacancy's_neighbours_Å": ["Zr–Hf 3.52 → 3.38 (3.42 in the perfect crystal)", "Zr–Hf 3.60 → 3.43 (3.48 in the perfect crystal)", "Hf–Zr 3.67 → 3.51 (3.48 in the perfect crystal)", "Hf–Hf 3.68 → 3.50 (3.53 in the perfect crystal)", "Zr–Zr 3.75 → 3.58 (3.54 in the perfect crystal)", "Zr–Hf 4.08 → 3.91 (3.91 in the perfect crystal)"], "columns": "atom | place at x = 0, in Å from the defect's middle | move to x = 1, in Å | moments at x = 0 and 1, in μB | Bader charges likewise", "nearest_atoms": ["Hf1 | 1.44 1.03 -1.29 | -0.07 -0.06 0.04 | 0.19 0.00 | 2.63 2.52", "Zr1 | 1.12 -1.44 1.31 | -0.05 0.07 -0.07 | 0.30 0.00 | 2.40 2.07", "Hf2 | -1.28 -1.44 -1.26 | 0.05 0.06 0.02 | 0.14 0.00 | 2.69 2.60", "O1 | -0.20 0.02 -2.35 | 0.00 0.00 -0.08 | 0.03 0.00 | -1.43 -1.41", "O2 | -0.20 -0.02 2.43 | 0.01 0.01 0.05 | 0.03 0.00 | -1.42 -1.41", "O3 | -0.69 -2.30 0.55 | -0.02 -0.04 0.01 | 0.03 0.00 | -1.40 -1.39", "O4 | -2.48 -0.28 0.01 | -0.08 -0.05 -0.01 | 0.01 0.00 | -1.41 -1.40", "O5 | 2.59 -0.38 0.00 | 0.03 0.01 0.00 | 0.03 0.00 | -1.42 -1.40", "O6 | -0.69 2.61 0.48 | -0.02 0.04 0.03 | 0.01 0.00 | -1.38 -1.38", "O7 | 0.48 -2.38 3.11 | -0.01 0.00 -0.01 | 0.01 0.00 | -1.38 -1.38", "Hf3 | 1.39 1.00 3.80 | 0.00 -0.01 0.00 | 0.00 0.00 | 2.79 2.78", "O9 | -2.15 -3.07 -2.01 | 0.02 0.01 0.03 | 0.01 0.00 | -1.36 -1.38", "Zr3 | -4.21 -1.39 1.31 | 0.00 0.01 -0.01 | 0.00 0.00 | 2.74 2.74"]}, "curves_in_HSE06": {"columns": "x | Q in u½Å | the cell's energy in eV above its own minimum, of v_O(+1) | of v_O(0). Brackets mark a point that the curve leaves out, as one charge's electrons are changing their state there or before it, and a dash one that wasn't obtained.", "points": ["-2.05 | -5.75 | 2.485 | –", "-1.47 | -4.12 | 1.383 | (3.210)", "-0.95 | -2.66 | 0.592 | 2.256", "-0.45 | -1.26 | 0.136 | 1.343", "0.00 | 0.00 | 0.000 | 0.667", "0.25 | 0.70 | 0.043 | 0.383", "0.50 | 1.40 | 0.172 | 0.174", "0.75 | 2.10 | 0.389 | 0.044", "1.00 | 2.80 | 0.696 | 0.000", "1.45 | 4.06 | 1.477 | 0.147", "1.90 | 5.32 | 2.569 | 0.609", "2.36 | 6.59 | 3.971 | 1.408", "2.82 | 7.90 | 5.743 | 2.608"]}, "host_crystal": {"primitive_cell_Å": ["0.0000 5.0511 0.0000", "-0.0077 0.0000 5.0781", "5.2654 0.0000 -0.0080"], "supercell_matrix": [[-2, 1, -1], [1, -2, -1], [-1, -2, 1]], "nearest_image_Å": 12.5, "means_over_directions_in_r²SCAN": {"optical_permittivity": 4.88, "static_permittivity": 23.6, "mean_longitudinal_optical_phonon_meV": 83}, "masses_of_one_band_and_valley_in_HSE06": {"electron": {"density_of_states": 1.8, "harmonic_mean": 1.8}, "hole": {"density_of_states": 2.5, "harmonic_mean": 1.7}}}, "notes_on_the_results": {"notes_with_values_in_HSE06_unless_they_name_another_method": ["This v_O(+1) lies 0.03 eV above the lowest that was found at that charge, which lies on site 1 of O's 4 kinds (1 Hf and 2 Zr at a mean 2.11 Å in the crystal). The level between the two charges' lowest states, which needs a change of site, is at 3.86 eV from the valence band's edge.", "When the lowest v_O(+1) was given an electron, it relaxed to a state 0.27 eV above the lowest v_O(0), which lies on site 4 of O's 4 kinds (2 Hf and 2 Zr at a mean 2.19 Å in the crystal)."]}, "run_times": ["HSE06 relaxation and search for lower electronic states in our DFT code, 4 runs (143 atoms): 30 to 37 s each on one H200.", "HSE06 in our DFT code: both charges' relaxations, the points of both curves, and the searches for lower electronic states (143 atoms): 205 s on one H200.", "HSE06 relaxation of the perfect supercell, and band edges in the primitive cell, in our DFT code (144 atoms): 24 s on one H200.", "HSE06 electron–phonon couplings with the band edges in our DFT code (143 atoms): 126 s on one H200.", "DD-r²SCAN in our DFT code: both charges' relaxations, the points of both curves, and the searches for lower electronic states (143 atoms): 254 s on one H100.", "DD-r²SCAN relaxation of the perfect supercell, and band edges in the primitive cell, in our DFT code (144 atoms): 24 s on one H200.", "HISS in our DFT code: both charges' relaxations, the points of both curves, and the searches for lower electronic states (143 atoms): 333 s on one H200.", "HISS relaxation of the perfect supercell, and band edges in the primitive cell, in our DFT code (144 atoms): 34 s on one H200.", "r²SCAN in our DFT code: both charges' relaxations, the points of both curves, and the searches for lower electronic states (143 atoms): 954 s on 32 vCPUs (AMD EPYC).", "r²SCAN relaxation of the perfect supercell, and band edges in the primitive cell, in our DFT code (144 atoms): 17 s on 32 vCPUs (AMD EPYC)."]}